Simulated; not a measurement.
{"material": "amorphous SiO₂/largely crystalline HfO₂ with an oxide layer of 75% Sc and 25% P", "family": "dipole layers between amorphous silica and largely crystalline hafnia", "design": {"dopant": "P", "codopant": "Sc", "share": 75}, "added_cations_1e14_per_cm2": {"P": 1.81, "Sc": 5.44}, "method": "Learned potentials made this structure. NEP89 quenched the two films, and PET-MAD relaxed them, and then, with every mass set to 25 u, melted the middle of the stack at 5000 K, held it at 3200 K for 4.5 ps, cooled it to 1400 K in 9 ps and then to 100 K, and relaxed it. r²SCAN at 500 eV (PAW, Γ point, dipole correction) then relaxed it for up to 12 steps, towards 0.12 eV/Å. Atoms tagged 0 stayed where the potentials put them, and those tagged 2 moved as one body. The undoped stacks' and crystalline oxides' values were calculated beforehand in the DFT code, with the same PAW files. A threshold shift is the vacuum step of a blank, which is the same stack with a layer of HfO₂, less this stack's. In trials with P alone, no chain of bonds joined the silica to the hafnia in 3 of 16 cells. The shift of such a cell is that of two separate faces with the oxide between them, and not of a bonded gate stack.", "check_against_measurements": "This method missed its check: for six elements, differences between mean shifts were 0.32 V off, where 0.25 was allowed and predicting no change gives 0.44. That supports a large change's direction, and not its size. The other quantities are unchecked. No measured shift was compared for P. Measured with Sc alone, in other stacks: −0.05 V for a whole film of its oxide, with fixed charge taken out (Adachi et al., ECS Transactions 11(4), 157, 2007).", "limits": "There is no silicon channel, gate metal or fixed charge, and the layer was put at the interface by hand. The potentials have no explicit long-range electrostatics. PET-MAD's energies favour large dipoles more than r²SCAN's do, so it probably exaggerates differences between layers. The slab's free faces can set its gap. The melt's height is fixed by an assumed volume for each oxide, which the added thickness mostly repeats.", "note": "This is one small glass. Its step scatters from glass to glass by 0.6 to 1.2 V, depending on the layer, so only the mean of many is a prediction. A state's shares are as the DFT code divides it among the atoms, and another division would give other shares.", "zero_of_the_shifts": "The blank only adds HfO₂ to HfO₂, which should shift nothing, yet its vacuum step lies 0.26 ± 0.05 V from that of the stack with no layer, for an unknown cause. So the zero of these shifts is unsure by about that much, and those from the blank were mostly more negative than the measured ones. This layer's mean shift is negative from the blank and positive from the stack with no layer, so the calculation doesn't show which way it moves a threshold.", "threshold_shift_of_all_cells_V": {"mean": -0.219, "standard_error": 0.077, "cells": 128, "mean_from_the_stack_with_no_layer": 0.046}, "r2SCAN": {"vacuum_step_hafnia_less_silica_eV": -1.985, "slab_gap_eV": 4.068, "highest_filled_state_shares": {"O": 0.96, "Si": 0.03, "Hf": 0.0, "Sc": 0.01, "P": 0.0}, "lowest_empty_state_shares": {"O": 0.4, "Si": 0.0, "Hf": 0.53, "Sc": 0.07, "P": 0.0}, "threshold_shift_V": 0.484, "largest_force_left_eV_per_angstrom": 0.107, "dopants": {"P": {"effective_coordination_number": 3.96, "oxygen_bond_angstrom": 1.545, "share_of_its_oxygens_on_Si": 0.12, "share_of_its_oxygens_on_Hf": 0.62}, "Sc": {"effective_coordination_number": 4.88, "oxygen_bond_angstrom": 2.073, "share_of_its_oxygens_on_Si": 0.33, "share_of_its_oxygens_on_Hf": 0.67}}, "Si_O_Si_bridges": 41, "oxygens_on_one_Si": 14, "O_O_bonds": 0}, "structure_from_the_learned_potentials": {"cell_angstrom": [10.5, 10.5, 29.0], "elements": "O Si O O O O Si O O O Si O O O Si O O Si O Si O Si O O O Si O Si Si O Si Si O O O O Si O O O O O Si O O O O O Si Si Si Si O O O O O O O O Si O O Si Si Si O O Si O Si O O Hf O Hf Hf Hf Hf O Hf O Hf Hf O O Hf O Hf O Hf O Hf O O Hf O O O Hf O Hf O O O O O O O O O O Hf O O O O O O O O O O O Hf Hf Hf O Hf O O Hf O O O O Hf O Hf O Hf O O O Sc O O O O Sc O O O O Sc O Sc O O P P Sc O Sc O O", "tags": "0101000010011010010001010111010000100011110111101101010110111110100100111122112212211212121122221111122122211221212221111222122111121211122221211111111111111111111111", "positions_angstrom": [[2.121, 7.28, 5.238], [6.318, 8.369, 9.953], [10.264, 1.556, 7.973], [5.651, 2.703, 13.089], [2.691, 8.242, 7.728], [8.355, 8.876, 6.793], [4.831, 10.38, 6.122], [0.05, 10.174, 6.012], [7.322, 0.648, 12.763], [6.27, 8.581, 8.361], [0.687, 0.964, 6.75], [3.936, 10.297, 12.357], [1.46, 3.132, 10.096], [10.127, 7.461, 5.609], [1.55, 7.109, 11.324], [0.096, 8.623, 8.025], [5.405, 4.219, 6.388], [6.15, 5.29, 10.009], [1.073, 3.748, 7.578], [0.381, 2.865, 8.732], [3.674, 9.359, 5.544], [8.393, 3.141, 10.49], [3.021, 3.514, 5.715], [6.738, 6.81, 10.313], [0.8, 4.905, 5.254], [4.301, 2.561, 17.14], [2.3, 5.101, 15.024], [6.524, 1.54, 13.827], [0.868, 6.426, 5.822], [5.289, 4.832, 11.312], [1.425, 3.586, 6.003], [3.498, 0.993, 8.344], [4.831, 1.484, 5.648], [4.603, 10.494, 7.714], [7.287, 9.48, 10.624], [6.742, 6.724, 6.631], [9.913, 8.779, 6.563], [4.023, 2.496, 7.947], [3.27, 0.343, 9.844], [3.294, 3.421, 12.179], [8.318, 1.473, 10.571], [7.951, 4.971, 14.797], [6.857, 8.356, 6.875], [4.781, 5.086, 13.843], [2.522, 8.436, 11.441], [9.561, 3.485, 9.42], [8.613, 3.728, 11.977], [1.055, 6.288, 7.441], [4.767, 3.983, 12.59], [3.612, 5.94, 14.75], [1.317, 7.613, 8.331], [10.194, 8.694, 13.027], [0.813, 2.128, 5.6], [0.198, 7.278, 12.261], [2.126, 0.716, 7.492], [5.643, 0.35, 14.606], [6.226, 8.33, 14.511], [6.137, 9.443, 5.879], [7.164, 4.027, 9.825], [1.088, 7.19, 9.81], [3.643, 9.641, 10.947], [2.126, 5.591, 11.409], [7.899, 7.358, 19.718], [5.452, 5.758, 7.001], [8.111, 0.099, 11.47], [3.242, 7.932, 6.21], [4.287, 6.706, 6.395], [4.806, 8.667, 10.404], [4.372, 2.923, 6.404], [5.309, 5.519, 8.608], [1.873, 3.949, 11.508], [10.206, 3.662, 15.173], [3.365, 1.915, 18.428], [8.52, 3.337, 16.155], [2.49, 3.46, 21.741], [4.24, 4.874, 22.227], [3.981, 5.863, 18.112], [9.393, 3.251, 19.48], [4.24, 10.121, 22.24], [5.994, 5.986, 21.946], [5.967, 8.058, 19.804], [9.489, 3.456, 21.745], [0.74, 4.871, 22.227], [2.352, 8.464, 19.622], [9.69, 4.668, 18.002], [2.49, 0.734, 21.944], [9.033, 8.625, 16.242], [4.239, 8.747, 23.712], [0.483, 0.54, 18.145], [7.736, 3.498, 23.699], [4.239, 10.409, 18.054], [7.381, 9.874, 16.142], [9.491, 2.205, 23.328], [2.489, 8.708, 21.757], [4.236, 3.502, 23.697], [0.741, 10.12, 22.24], [9.273, 9.842, 18.064], [5.506, 1.425, 17.406], [9.169, 1.953, 17.738], [8.058, 6.013, 18.16], [2.342, 4.584, 18.129], [7.742, 4.872, 22.23], [0.739, 6.306, 23.757], [3.389, 7.336, 14.038], [4.24, 1.063, 23.757], [5.987, 3.462, 21.743], [5.987, 8.709, 21.757], [0.694, 4.547, 20.113], [7.904, 4.743, 20.064], [0.74, 1.062, 23.758], [0.743, 3.5, 23.697], [1.308, 1.584, 16.584], [2.49, 7.453, 23.336], [4.199, 4.442, 20.079], [7.745, 6.306, 23.76], [9.49, 0.729, 21.949], [5.992, 0.734, 21.946], [0.673, 7.334, 19.96], [9.758, 7.338, 17.761], [7.923, 9.97, 20.182], [0.639, 9.924, 20.039], [9.491, 5.984, 21.942], [9.488, 8.705, 21.755], [4.24, 6.307, 23.756], [6.167, 3.858, 19.415], [7.738, 10.119, 22.242], [5.99, 2.21, 23.327], [6.005, 6.099, 18.745], [2.353, 3.32, 19.643], [7.42, 2.263, 19.58], [0.665, 2.094, 19.444], [2.491, 2.21, 23.326], [4.068, 9.864, 20.035], [2.489, 5.986, 21.941], [4.099, 7.29, 19.713], [2.25, 9.872, 18.109], [9.519, 8.575, 19.694], [7.74, 1.06, 23.762], [9.492, 7.452, 23.336], [0.74, 8.747, 23.712], [5.992, 7.455, 23.338], [4.59, 6.158, 16.112], [7.735, 8.746, 23.713], [4.879, 3.934, 17.745], [1.716, 3.215, 14.871], [6.06, 9.514, 18.512], [9.303, 8.202, 14.325], [4.855, 9.328, 16.351], [1.036, 9.334, 13.549], [0.797, 5.948, 18.477], [1.051, 1.352, 14.19], [0.843, 3.802, 12.759], [7.562, 7.135, 16.543], [2.627, 10.284, 15.424], [9.565, 4.529, 13.432], [9.388, 9.735, 12.04], [6.475, 6.312, 15.073], [0.142, 10.094, 16.017], [3.588, 2.69, 15.746], [6.025, 9.556, 15.4], [1.29, 0.499, 15.411], [2.962, 9.212, 13.706], [7.304, 4.183, 17.551], [7.514, 0.533, 18.482], [2.372, 7.131, 17.98], [7.484, 2.169, 14.967]]}, "structure_after_r2SCAN": {"cell_angstrom": [10.5, 10.5, 29.0], "elements": "O Si O O O O Si O O O Si O O O Si O O Si O Si O Si O O O Si O Si Si O Si Si O O O O Si O O O O O Si O O O O O Si Si Si Si O O O O O O O O Si O O Si Si Si O O Si O Si O O Hf O Hf Hf Hf Hf O Hf O Hf Hf O O Hf O Hf O Hf O Hf O O Hf O O O Hf O Hf O O O O O O O O O O Hf O O O O O O O O O O O Hf Hf Hf O Hf O O Hf O O O O Hf O Hf O Hf O O O Sc O O O O Sc O O O O Sc O Sc O O P P Sc O Sc O O", "tags": "0101000010011010010001010111010000100011110111101101010110111110100100111122112212211212121122221111122122211221212221111222122111121211122221211111111111111111111111", "positions_angstrom": [[2.121, 7.28, 5.238], [6.329, 8.428, 9.956], [10.264, 1.556, 7.973], [5.639, 2.836, 12.772], [2.691, 8.242, 7.728], [8.355, 8.876, 6.793], [4.831, 10.38, 6.122], [0.05, 10.174, 6.012], [7.42, 0.751, 12.669], [6.27, 8.581, 8.361], [0.687, 0.964, 6.75], [3.727, 10.337, 12.345], [1.463, 3.121, 10.032], [10.127, 7.461, 5.609], [1.554, 7.145, 11.225], [0.096, 8.623, 8.025], [5.405, 4.219, 6.388], [6.15, 5.355, 9.977], [1.073, 3.748, 7.578], [0.381, 2.865, 8.732], [3.674, 9.359, 5.544], [8.381, 3.22, 10.415], [3.021, 3.514, 5.715], [6.746, 6.862, 10.332], [0.8, 4.905, 5.254], [3.848, 2.809, 16.729], [1.997, 5.344, 14.686], [6.49, 1.711, 13.552], [0.868, 6.426, 5.822], [5.179, 4.935, 11.193], [1.425, 3.586, 6.003], [3.498, 0.993, 8.344], [4.831, 1.484, 5.648], [4.603, 10.494, 7.714], [7.341, 9.539, 10.566], [6.742, 6.724, 6.631], [9.913, 8.779, 6.563], [4.023, 2.496, 7.947], [3.281, 0.406, 9.843], [3.183, 3.438, 12.087], [8.334, 1.557, 10.468], [7.698, 5.275, 14.41], [6.857, 8.356, 6.875], [4.581, 5.16, 13.671], [2.412, 8.519, 11.12], [9.576, 3.564, 9.383], [8.53, 3.85, 11.89], [1.055, 6.288, 7.441], [4.644, 4.059, 12.424], [3.352, 6.093, 14.407], [1.317, 7.613, 8.331], [10.208, 8.77, 12.888], [0.813, 2.128, 5.6], [0.209, 7.31, 12.2], [2.126, 0.716, 7.492], [5.442, 0.6, 14.184], [6.045, 8.565, 13.964], [6.137, 9.443, 5.879], [7.143, 4.085, 9.766], [0.948, 7.081, 9.759], [3.583, 9.674, 10.912], [2.203, 5.65, 11.307], [7.364, 7.681, 19.3], [5.452, 5.758, 7.001], [8.178, 0.18, 11.357], [3.242, 7.932, 6.21], [4.287, 6.706, 6.395], [4.855, 8.771, 10.482], [4.372, 2.923, 6.404], [5.309, 5.519, 8.608], [1.824, 4.033, 11.369], [9.945, 4.025, 14.852], [2.886, 2.184, 17.987], [8.221, 3.733, 15.808], [1.954, 3.774, 21.29], [3.704, 5.189, 21.776], [3.499, 6.14, 17.698], [8.906, 3.558, 19.078], [3.704, 10.436, 21.789], [5.458, 6.301, 21.496], [5.417, 8.41, 19.343], [8.953, 3.771, 21.294], [0.204, 5.186, 21.776], [1.874, 8.749, 19.204], [9.202, 4.956, 17.568], [1.954, 1.049, 21.493], [8.677, 8.86, 15.881], [3.703, 9.062, 23.261], [-0.057, 0.86, 17.796], [7.2, 3.813, 23.249], [3.682, 10.606, 17.396], [7.016, 10.074, 15.742], [8.955, 2.52, 22.878], [1.953, 9.022, 21.306], [3.701, 3.817, 23.247], [0.205, 10.434, 21.789], [8.767, 10.126, 17.649], [5.005, 1.623, 16.936], [8.719, 2.248, 17.404], [7.537, 6.316, 17.766], [1.843, 4.87, 17.69], [7.206, 5.186, 21.779], [0.204, 6.62, 23.307], [3.235, 7.435, 13.571], [3.705, 1.378, 23.306], [5.451, 3.776, 21.292], [5.452, 9.024, 21.306], [0.185, 4.858, 19.67], [7.407, 5.036, 19.625], [0.205, 1.376, 23.308], [0.207, 3.815, 23.247], [0.814, 1.921, 16.24], [1.954, 7.767, 22.885], [3.679, 4.739, 19.633], [7.21, 6.62, 23.31], [8.954, 1.043, 21.498], [5.456, 1.049, 21.496], [0.176, 7.64, 19.54], [9.287, 7.612, 17.4], [7.3, 10.254, 19.709], [0.064, 10.245, 19.643], [8.956, 6.299, 21.492], [8.952, 9.02, 21.305], [3.704, 6.622, 23.305], [5.664, 4.155, 18.986], [7.203, 10.434, 21.791], [5.455, 2.524, 22.877], [5.5, 6.396, 18.337], [1.867, 3.604, 19.191], [6.864, 2.554, 19.104], [0.18, 2.406, 19.085], [1.955, 2.525, 22.875], [3.623, 10.103, 19.523], [1.953, 6.301, 21.491], [3.582, 7.546, 19.315], [1.697, 10.181, 17.788], [9.004, 8.856, 19.269], [7.205, 1.375, 23.311], [8.956, 7.767, 22.885], [0.204, 9.062, 23.261], [5.456, 7.77, 22.887], [4.249, 6.448, 15.772], [7.2, 9.061, 23.263], [4.407, 4.187, 17.323], [1.389, 3.445, 14.493], [5.486, 9.719, 17.897], [9.152, 8.293, 14.055], [4.461, 9.464, 15.644], [1.018, 9.363, 13.544], [0.314, 6.24, 18.053], [0.824, 1.484, 13.851], [0.694, 3.999, 12.527], [7.141, 7.415, 16.124], [2.356, 10.659, 15.418], [9.453, 4.948, 13.14], [9.498, 9.849, 11.874], [6.169, 6.543, 14.63], [-0.201, 10.337, 15.695], [3.199, 2.909, 15.307], [5.764, 9.751, 14.875], [0.954, 0.766, 15.16], [2.944, 9.374, 13.831], [6.824, 4.516, 17.089], [6.955, 0.809, 18.002], [1.9, 7.436, 17.533], [7.302, 2.364, 14.768]]}, "run_times": ["melt and quench of 2 cells with the learned potential PET-MAD, 64 runs (166 atoms): 2,189 to 5,757 s each on 4 vCPUs (AMD EPYC, Intel Xeon).", "r²SCAN relaxation, 128 runs (166 atoms): 149 to 872 s each on 16 vCPUs (AMD EPYC, Intel Xeon).", "HSE06 single point, 4 runs (166 atoms): 520 to 951 s each on 16 vCPUs (AMD EPYC, Intel Xeon)."]}